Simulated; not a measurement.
{"formula": "PdHfF6", "space_group": "Fm-3m", "property": "infrared spectrum", "method": {"name": "r²SCAN, from the harmonic vibrations at Γ and the Born charges, with those charges from Berry phases, and with the electronic permittivity in HSE06", "program": "dft", "known_error": "In our tests of r²SCAN on 200 measured infrared and Raman lines of 41 crystals, half of the frequencies were within 1.6% and nine in ten within 7%, soft ones worst, but no intensity was compared with a measurement; none of those tests was on a magnet."}, "notes": ["In our tests HSE06's electronic permittivity was 5% below the measured one in MnO, and 7 to 25% below PBEsol+U's in four oxides.", "By symmetry, the optical modes are A1g + Eg + T2g, seen in Raman spectra alone; 3T1u, seen in infrared spectra alone; and T1g + T2u, seen in neither.", "Only a few kinds of bond are examined in naming a mode's motion, so it may also stretch others.", "The magnetic order has less symmetry than the atoms, and the modes are averaged over its domains, so any splitting that it causes is left out.", "The lines are at their harmonic, transverse frequencies, and a negative one is imaginary. Stability away from Γ wasn't calculated. Intensities are areas, averaged over directions and for a mole of the formula as it's written. A relative one has the largest as 100, and is null where symmetry forbids the line. Only the main shares of the kinetic energy are given.", "The values leave out spin–orbit coupling.", "The remaining notes are on the crystal's structure and ground state.", "With spin–orbit coupling a gap in r²SCAN is usually too narrow, so it needn't be nearer the real one than the gap without.", "r²SCAN can choose the wrong magnetic order, or give one to a crystal that really has none."], "caution": "Some of these results are doubtful; see the notes after them.", "structure": {"cell": {"a": 8.324}, "sites": [["Pd", "4a", 0, 0, 0], ["Hf", "4b", 0.5, 0.5, 0.5], ["F", "24e", 0.26, 0, 0]], "relaxed_in": "r²SCAN", "starting_structure": "a calculated one from the Open Quantum Materials Database"}, "values": {"infrared_active_lines": 3, "strongest_line_cm-1": null, "as_calculated_for_the_unstable_structure": {"strongest_line_cm-1": 489, "its_intensity_km_per_mol": 2558, "total_intensity_km_per_mol": 3002, "highest_polar_longitudinal_frequency_cm-1": 622, "lines": [{"frequency_cm-1": -34, "symmetry": "T1g", "relative_intensity": null, "raman_active": false, "kinetic_energy": "F 100%"}, {"frequency_cm-1": 135, "symmetry": "T2u", "relative_intensity": null, "raman_active": false, "kinetic_energy": "F 100%"}, {"frequency_cm-1": 179, "symmetry": "T1u", "relative_intensity": 17, "raman_active": false, "kinetic_energy": "F 77%, Pd 18%"}, {"frequency_cm-1": 215, "symmetry": "T1u", "relative_intensity": 0, "raman_active": false, "kinetic_energy": "Pd 55%, Hf 41%"}, {"frequency_cm-1": 223, "symmetry": "T2g", "relative_intensity": null, "raman_active": true, "kinetic_energy": "F 100%"}, {"frequency_cm-1": 489, "symmetry": "T1u", "relative_intensity": 100, "raman_active": false, "kinetic_energy": "F 90%", "motion": "stretches Hf–F"}, {"frequency_cm-1": 524, "symmetry": "Eg", "relative_intensity": null, "raman_active": true, "kinetic_energy": "F 100%", "motion": "stretches Hf–F"}, {"frequency_cm-1": 665, "symmetry": "A1g", "relative_intensity": null, "raman_active": true, "kinetic_energy": "F 100%", "motion": "stretches Hf–F"}]}}, "ground_state": {"method": "r²SCAN", "program": "dft", "energy_above_hull_meV_per_atom": 44, "magnetic_order": "antiferromagnetic"}, "notes_on_the_results": {"notes": ["No line or strength counts as a value, since the structure is unstable.", "The Born charges, as means over directions and each element's atoms, are 2.55 for Pd, 5.05 for Hf and −1.27 for F. A line's dipole needn't follow from the mean Born charges, since their principal values run from −2.68 to −0.56 for F. A flat surface's strongest phonon polariton, at which the permittivity is −1, lies at 582 cm⁻¹.", "An imaginary frequency means that in r²SCAN the crystal would distort along that vibration. Moving the atoms along the vibration at 34i cm⁻¹ would lower the space group to I4/m, R-3 or C2/m, or further, depending on how its components are combined.", "The remaining notes are on the crystal's structure and ground state.", "Another structure of this formula, one built by analogy in space group R-3, lies 8 meV per atom below the crystal.", "Without a U, the gap in r²SCAN of a compound with moments on an open d shell can be several times too narrow."]}, "run_times": {"this_property": ["r²SCAN finite-difference Γ-point phonons with their ground state (16 atoms, 64 k-points, spin-polarised): 1.8 min on 16 vCPUs (AMD EPYC).", "r²SCAN single point with Berry-phase polarisation (16 atoms, 5×5×5 k-mesh, spin-polarised): 18 s on 4 vCPUs (AMD EPYC).", "r²SCAN single point with Berry-phase polarisation, 6 runs (16 atoms, 5×5×5 k-mesh, spin-polarised): 18 to 37 s each on 16 vCPUs (AMD EPYC), summing to 2.5 min.", "HSE06 single point (16 atoms, 25 k-points, spin-polarised): 24 s on 16 vCPUs (AMD EPYC).", "HSE06 DFPT permittivity and Born charges with their ground state (16 atoms, 25 k-points, further k-points of its own for the field's response, spin-polarised): 4.0 min on 32 vCPUs (AMD EPYC).", "Together these used 3.4 vCPU-hours."]}}